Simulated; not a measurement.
{"series": "on several surfaces: WF₆ binds at X–H and loses F as HF", "what_changes": "the surface", "about": "These values are gathered from the members' own records, and the series may have further members that aren't given here. A pair of members is compared in the methods that have both. The methods disagree on it if two put it in opposite orders, each by more than any stated margin, and it's otherwise too close to tell if one is within that margin. Signs are counted likewise. A percentage is null where the mean size is within the margin. Agreement between methods doesn't show that they're right.", "quantities": [{"quantity": "the barrier from the lowest earlier minimum on the surface to the saddle, in eV"}, {"quantity": "the largest rise on the whole way from the reactants to the products, any desorption included, in eV", "methods_and_checks": [{"for": ["4H-SiC(0001), with one OH on each top Si atom", "Ge(100)-(2×1), with one OH and one H on each dimer, and every OH on the same side of the row", "Ge(100)-(2×1), with one SH and one H on each dimer, and every SH on the same side of the row", "Si₀.₅Ge₀.₅(100), with OH on each dimer's Si and H on its Ge, on alternate sides of the row"], "about": "Plane-wave PAW DFT on slabs in the DFT code, with no zero-point terms. A learned potential proposed the structures, r²SCAN+rVV10 converged them, and any other method is a single point on those. This sort of step missed our check against measurements. Against 4 measured apparent activation energies, of silanes with silica's OH and of water with Al–CH₃, with zero-point terms added, r²SCAN+rVV10 was off by 0.27 eV on average (31% of their mean size), and too low in 2. On the same structures the error was 0.26 eV (30%) in HSE06-D3(BJ), 0.28 eV (33%) in rev-vdW-DF2, 0.48 eV (56%) in RPBE. Of 5 differences over 0.3 eV between those cases, r²SCAN+rVV10 had the right sign in 3, and was off by 0.45 eV (55%) on average. One reference was measured in supercritical CO₂, and one is our slope through two measured rates. No barrier of a metal precursor, or on a nitride, was checked. As a rough test of energies, one molecule's ligand exchanges in r²SCAN+rVV10 released this share of a whole cycle's measured heat, which includes the film's condensation: 72% for Al₂O₃. RPBE has no dispersion term, so can put a state that dispersion binds, as it does a large adsorbed molecule, far too high. The methods' agreement is therefore also counted without it. A value “on a cluster” is a hybrid's on the slab, corrected to the named method on a cluster that is cut from it, and so isn't independent of that hybrid's."}, {"for": ["AlN(10-10), with one NH₂ on each top Al and one H on each top N", "AlN(10-10), with one OH on each top Al and one H on each top N", "GaAs(110), with one OH on each top Ga and one H on each top As", "GaN(0001), with OH on three in four of the top Ga atoms and H₂O on the rest", "TiN(111), with a full layer of NH in the places of the next N", "TiN(111), with a full layer of O in the places of the next N, and H on one O in three", "amorphous Al₂O₃ with 7.2 OH per nm²", "amorphous InGaZnO₄ with 6.9 OH per nm²", "hydroxylated bixbyite In₂O₃(111), with 3.4 bridging OH per nm²", "hydroxylated bixbyite Y₂O₃(111), with 3.1 bridging OH per nm²", "hydroxylated hexagonal La₂O₃(0001), with 10.0 OH per nm²", "hydroxylated monoclinic HfO₂(-111), with 2.3 terminal OH and 2.3 bridging OH per nm²", "hydroxylated rutile SnO₂(110), with 4.7 terminal OH and 4.7 bridging OH per nm²", "hydroxylated wurtzite ZnO(0001), with 5.6 bridging OH per nm²", "hydroxylated wurtzite ZnO(10-10), with 3.0 terminal OH, 3.0 bridging OH and 3.0 H₂O per nm²", "hydroxylated α-Al₂O₃(0001), with 15.3 bridging OH per nm²", "hydroxylated β-Ga₂O₃(010), with 5.8 terminal OH and 5.8 bridging OH per nm²", "zinc-blende ZnS(110), with one H₂S for each top Zn, a third of them split into SH and H", "α-cristobalite SiO₂(101) with 4.9 single silanols per nm²", "α-quartz SiO₂(10-10) with 7.6 vicinal silanols per nm²", "β-Si₃N₄(0001) with 6.0 NH₂ and 6.0 NH per nm²", "θ-TaN(0001), with a full layer of NH in the places of the next N"], "about": "Plane-wave PAW DFT on slabs in the DFT code, with no zero-point terms. A learned potential proposed the structures, r²SCAN+rVV10 converged them, and any other method is a single point on those. This sort of step missed our check against measurements. Against 4 measured apparent activation energies, of silanes with silica's OH and of water with Al–CH₃, with zero-point terms added, r²SCAN+rVV10 was off by 0.27 eV on average (31% of their mean size), and too low in 2. On the same structures the error was 0.26 eV (30%) in HSE06-D3(BJ), 0.28 eV (33%) in rev-vdW-DF2, 0.48 eV (56%) in RPBE. Of 5 differences over 0.3 eV between those cases, r²SCAN+rVV10 had the right sign in 3, and was off by 0.45 eV (55%) on average. One reference was measured in supercritical CO₂, and one is our slope through two measured rates. No barrier of a metal precursor, or on a nitride, was checked. As a rough test of energies, one molecule's ligand exchanges in r²SCAN+rVV10 released this share of a whole cycle's measured heat, which includes the film's condensation: 72% for Al₂O₃. RPBE has no dispersion term, so can put a state that dispersion binds, as it does a large adsorbed molecule, far too high. The methods' agreement is therefore also counted without it."}, {"for": ["Ge(100)-(2×1), with one H on each dimer atom", "Ge(111), with one H on each top Ge atom", "Si₀.₅Ge₀.₅(100)-(2×1), with one H on each dimer atom"], "about": "Plane-wave PAW DFT on slabs in the DFT code, with no zero-point terms. A learned potential proposed the structures, r²SCAN+rVV10 converged them, and any other method is a single point on those. This sort of step hasn't been checked against measurements. Where 17 of our saddles' energies from the gas were set against experiments, mostly for small molecules on silicon and metals, r²SCAN+rVV10 was off by 0.38 eV on average (70% of their mean size), and too low in 16. On the same structures the error was 0.30 eV (55%) in rev-vdW-DF2, 0.28 eV (51%) in RPBE. RPBE has no dispersion term, so can put a state that dispersion binds, as it does a large adsorbed molecule, far too high. The methods' agreement is therefore also counted without it. A value “on a cluster” is a hybrid's on the slab, corrected to the named method on a cluster that is cut from it, and so isn't independent of that hybrid's."}], "members": [{"member": "4H-SiC(0001), with one OH on each top Si atom", "note": "Its own record lists a doubt.", "r²SCAN+rVV10": 0.8, "HSE06-D3(BJ)": 0.97, "rev-vdW-DF2": 0.96, "RPBE": 2.04, "ωB97M-V on a cluster": 0.94}, {"member": "AlN(10-10), with one NH₂ on each top Al and one H on each top N", "note": "Its own record lists a doubt.", "r²SCAN+rVV10": 0.92, "HSE06-D3(BJ)": 0.89, "rev-vdW-DF2": 0.8, "RPBE": 0.82, "ωB97M-V": 0.98}, {"member": "AlN(10-10), with one OH on each top Al and one H on each top N", "note": "Its own record lists a doubt.", "r²SCAN+rVV10": 0.78, "HSE06-D3(BJ)": 0.66, "rev-vdW-DF2": 0.66, "RPBE": 0.32, "ωB97M-V": 0.67}, {"member": "GaAs(110), with one OH on each top Ga and one H on each top As", "r²SCAN+rVV10": 0.99, "HSE06-D3(BJ)": 0.99, "rev-vdW-DF2": 0.91, "RPBE": 1.19}, {"member": "GaN(0001), with OH on three in four of the top Ga atoms and H₂O on the rest", "note": "Its value was withheld."}, {"member": "Ge(100)-(2×1), with one H on each dimer atom", "r²SCAN+rVV10": 1.59, "HSE06-D3(BJ)": 1.64, "rev-vdW-DF2": 1.58, "RPBE": 2.01, "ωB97M-V on a cluster": 1.84}, {"member": "Ge(100)-(2×1), with one OH and one H on each dimer, and every OH on the same side of the row", "r²SCAN+rVV10": 0.8, "HSE06-D3(BJ)": 0.81, "rev-vdW-DF2": 0.74, "RPBE": 1.06, "ωB97M-V on a cluster": 0.91}, {"member": "Ge(100)-(2×1), with one SH and one H on each dimer, and every SH on the same side of the row", "r²SCAN+rVV10": 0.9, "HSE06-D3(BJ)": 1.03, "rev-vdW-DF2": 0.98, "RPBE": 1.83, "ωB97M-V on a cluster": 1.11}, {"member": "Ge(111), with one H on each top Ge atom", "note": "The program warned of one of its states in HSE06-D3(BJ).", "r²SCAN+rVV10": 1.59, "HSE06-D3(BJ)": 1.64, "rev-vdW-DF2": 1.64, "RPBE": 2.22, "ωB97M-V on a cluster": 1.83}, {"member": "Si₀.₅Ge₀.₅(100), with OH on each dimer's Si and H on its Ge, on alternate sides of the row", "r²SCAN+rVV10": 0.64, "HSE06-D3(BJ)": 0.67, "rev-vdW-DF2": 0.5, "RPBE": 1.13, "ωB97M-V on a cluster": 0.76}, {"member": "Si₀.₅Ge₀.₅(100)-(2×1), with one H on each dimer atom", "note": "Its own record lists a doubt.", "r²SCAN+rVV10": 1.75, "HSE06-D3(BJ)": 1.79, "rev-vdW-DF2": 1.74, "RPBE": 2.21, "ωB97M-V on a cluster": 2.0}, {"member": "TiN(111), with a full layer of NH in the places of the next N", "note": "Its own record lists a doubt. Its largest rise ends at a product far above its lowest.", "r²SCAN+rVV10": 2.06, "rev-vdW-DF2": 1.98, "RPBE": 2.31}, {"member": "TiN(111), with a full layer of O in the places of the next N, and H on one O in three", "r²SCAN+rVV10": 0.79, "rev-vdW-DF2": 0.79, "RPBE": 1.3}, {"member": "amorphous Al₂O₃ with 7.2 OH per nm²", "note": "Its own record lists a doubt. It lies at whichever site of one amorphous patch its own search chose, so a difference from another member can be that of their sites.", "r²SCAN+rVV10": 0.64, "HSE06-D3(BJ)": 0.56, "rev-vdW-DF2": 0.57, "RPBE": 0.26, "ωB97M-V": 0.53}, {"member": "amorphous InGaZnO₄ with 6.9 OH per nm²", "note": "Its own record lists a doubt. It lies at whichever site of one amorphous patch its own search chose, so a difference from another member can be that of their sites.", "r²SCAN+rVV10": 0.98, "HSE06-D3(BJ)": 0.78, "rev-vdW-DF2": 0.75, "RPBE": 0.38, "ωB97M-V": 0.88}, {"member": "hydroxylated bixbyite In₂O₃(111), with 3.4 bridging OH per nm²", "note": "Its own record lists a doubt.", "r²SCAN+rVV10": 1.26, "HSE06-D3(BJ)": 0.95, "rev-vdW-DF2": 0.91, "RPBE": 0.54, "ωB97M-V": 1.21}, {"member": "hydroxylated bixbyite Y₂O₃(111), with 3.1 bridging OH per nm²", "note": "Its own record lists a doubt. ", "r²SCAN+rVV10": 1.58, "HSE06-D3(BJ)": 1.6, "rev-vdW-DF2": 1.51, "RPBE": 1.61, "ωB97M-V": 1.76}, {"member": "hydroxylated hexagonal La₂O₃(0001), with 10.0 OH per nm²", "note": "Its own record lists a doubt. ", "r²SCAN+rVV10": 0.94, "HSE06-D3(BJ)": 1.07, "rev-vdW-DF2": 0.92, "RPBE": 1.19, "ωB97M-V": 1.05}, {"member": "hydroxylated monoclinic HfO₂(-111), with 2.3 terminal OH and 2.3 bridging OH per nm²", "note": "Its own record lists a doubt.", "r²SCAN+rVV10": 1.05, "HSE06-D3(BJ)": 0.9, "rev-vdW-DF2": 0.88, "RPBE": 0.38, "ωB97M-V": 1.15}, {"member": "hydroxylated rutile SnO₂(110), with 4.7 terminal OH and 4.7 bridging OH per nm²", "note": "Its own record lists a doubt. Its barrier is out of a deeper well, in which a bond has already changed. ", "r²SCAN+rVV10": 1.19, "HSE06-D3(BJ)": 0.94, "rev-vdW-DF2": 0.92, "RPBE": 1.03, "ωB97M-V": 1.08}, {"member": "hydroxylated wurtzite ZnO(0001), with 5.6 bridging OH per nm²", "note": "Its own record lists a doubt. ", "r²SCAN+rVV10": 1.59, "HSE06-D3(BJ)": 1.69, "rev-vdW-DF2": 1.57, "RPBE": 1.73, "ωB97M-V": 1.74}, {"member": "hydroxylated wurtzite ZnO(10-10), with 3.0 terminal OH, 3.0 bridging OH and 3.0 H₂O per nm²", "note": "Its own record lists a doubt.", "r²SCAN+rVV10": 1.24, "HSE06-D3(BJ)": 1.11, "rev-vdW-DF2": 0.98, "RPBE": 0.71, "ωB97M-V": 1.29}, {"member": "hydroxylated α-Al₂O₃(0001), with 15.3 bridging OH per nm²", "note": "Its own record lists a doubt. Its barrier is out of a deeper well, in which a bond has already changed.", "r²SCAN+rVV10": 0.93, "HSE06-D3(BJ)": 0.68, "rev-vdW-DF2": 0.74, "RPBE": 0.83, "ωB97M-V": 0.79}, {"member": "hydroxylated β-Ga₂O₃(010), with 5.8 terminal OH and 5.8 bridging OH per nm²", "note": "Its own record lists a doubt. A deeper minimum, in which a bond had already parted, isn't counted. ", "r²SCAN+rVV10": 0.78, "HSE06-D3(BJ)": 0.58, "rev-vdW-DF2": 0.58, "RPBE": 0.85, "ωB97M-V": 0.68}, {"member": "zinc-blende ZnS(110), with one H₂S for each top Zn, a third of them split into SH and H", "r²SCAN+rVV10": 0.91, "HSE06-D3(BJ)": 0.96, "rev-vdW-DF2": 0.88, "RPBE": 1.58, "ωB97M-V": 1.07}, {"member": "α-cristobalite SiO₂(101) with 4.9 single silanols per nm²", "r²SCAN+rVV10": 0.71, "HSE06-D3(BJ)": 0.83, "rev-vdW-DF2": 0.83, "RPBE": 1.5, "ωB97M-V": 0.81}, {"member": "α-quartz SiO₂(10-10) with 7.6 vicinal silanols per nm²", "r²SCAN+rVV10": 0.57, "HSE06-D3(BJ)": 0.64, "rev-vdW-DF2": 0.68, "RPBE": 1.53, "ωB97M-V": 0.63}, {"member": "β-Si₃N₄(0001) with 6.0 NH₂ and 6.0 NH per nm²", "note": "Its value was withheld."}, {"member": "θ-TaN(0001), with a full layer of NH in the places of the next N", "note": "No path was found."}], "agreement": {"margin": 0.03, "all methods but RPBE and ωB97M-V on a cluster": {"on_each_member's_sign": {"agree": 26, "disagree": 0}, "on_each_pair's_order": {"agree": 239, "disagree": 42, "too_close_to_tell": 44}}, "all methods": {"on_each_member's_sign": {"agree": 26, "disagree": 0}, "on_each_pair's_order": {"agree": 180, "disagree": 111, "too_close_to_tell": 34}}, "rev-vdW-DF2 against r²SCAN+rVV10": {"on_each_member's_sign": {"agree": 26, "disagree": 0}, "on_each_pair's_order": {"agree": 246, "disagree": 30, "too_close_to_tell": 49}, "mean_difference": -0.0762, "mean_absolute_difference_as_percent_of_the_mean_size": 10.8, "mean_absolute_difference_in_changes_between_members_as_percent_of_their_mean_size": 33.9}, "HSE06-D3(BJ) against r²SCAN+rVV10": {"on_each_member's_sign": {"agree": 24, "disagree": 0}, "on_each_pair's_order": {"agree": 207, "disagree": 28, "too_close_to_tell": 41}, "mean_difference": -0.0313, "mean_absolute_difference_as_percent_of_the_mean_size": 10.7, "mean_absolute_difference_in_changes_between_members_as_percent_of_their_mean_size": 40.5}, "ωB97M-V against r²SCAN+rVV10": {"on_each_member's_sign": {"agree": 16, "disagree": 0}, "on_each_pair's_order": {"agree": 101, "disagree": 7, "too_close_to_tell": 12}, "mean_difference": 0.0156, "mean_absolute_difference_as_percent_of_the_mean_size": 10.5, "mean_absolute_difference_in_changes_between_members_as_percent_of_their_mean_size": 38.3}, "RPBE against r²SCAN+rVV10": {"on_each_member's_sign": {"agree": 26, "disagree": 0}, "on_each_pair's_order": {"agree": 184, "disagree": 104, "too_close_to_tell": 37}, "mean_difference": 0.176, "mean_absolute_difference_as_percent_of_the_mean_size": 43.0, "mean_absolute_difference_in_changes_between_members_as_percent_of_their_mean_size": 143.2}, "ωB97M-V on a cluster against r²SCAN+rVV10": {"on_each_member's_sign": {"agree": 7, "disagree": 0}, "on_each_pair's_order": {"agree": 19, "disagree": 0, "too_close_to_tell": 2}, "mean_difference": 0.189, "mean_absolute_difference_as_percent_of_the_mean_size": 16.4, "mean_absolute_difference_in_changes_between_members_as_percent_of_their_mean_size": 13.7}}}, {"quantity": "the saddle's energy from the gas, in eV"}, {"quantity": "the adsorption energy, in eV", "methods_and_checks": [{"for": ["4H-SiC(0001), with one OH on each top Si atom", "Ge(100)-(2×1), with one OH and one H on each dimer, and every OH on the same side of the row", "Ge(100)-(2×1), with one SH and one H on each dimer, and every SH on the same side of the row", "Si₀.₅Ge₀.₅(100), with OH on each dimer's Si and H on its Ge, on alternate sides of the row"], "about": "Plane-wave PAW DFT on slabs in the DFT code, with no zero-point terms. A learned potential proposed the structures, r²SCAN+rVV10 converged them, and any other method is a single point on those. This sort of step missed our check against measurements. Against 4 measured apparent activation energies, of silanes with silica's OH and of water with Al–CH₃, with zero-point terms added, r²SCAN+rVV10 was off by 0.27 eV on average (31% of their mean size), and too low in 2. On the same structures the error was 0.26 eV (30%) in HSE06-D3(BJ), 0.28 eV (33%) in rev-vdW-DF2, 0.48 eV (56%) in RPBE. Of 5 differences over 0.3 eV between those cases, r²SCAN+rVV10 had the right sign in 3, and was off by 0.45 eV (55%) on average. One reference was measured in supercritical CO₂, and one is our slope through two measured rates. No barrier of a metal precursor, or on a nitride, was checked. As a rough test of energies, one molecule's ligand exchanges in r²SCAN+rVV10 released this share of a whole cycle's measured heat, which includes the film's condensation: 72% for Al₂O₃. RPBE has no dispersion term, so can put a state that dispersion binds, as it does a large adsorbed molecule, far too high. The methods' agreement is therefore also counted without it. A value “on a cluster” is a hybrid's on the slab, corrected to the named method on a cluster that is cut from it, and so isn't independent of that hybrid's."}, {"for": ["AlN(10-10), with one NH₂ on each top Al and one H on each top N", "AlN(10-10), with one OH on each top Al and one H on each top N", "GaAs(110), with one OH on each top Ga and one H on each top As", "GaN(0001), with OH on three in four of the top Ga atoms and H₂O on the rest", "TiN(111), with a full layer of NH in the places of the next N", "TiN(111), with a full layer of O in the places of the next N, and H on one O in three", "amorphous Al₂O₃ with 7.2 OH per nm²", "amorphous InGaZnO₄ with 6.9 OH per nm²", "hydroxylated bixbyite In₂O₃(111), with 3.4 bridging OH per nm²", "hydroxylated bixbyite Y₂O₃(111), with 3.1 bridging OH per nm²", "hydroxylated hexagonal La₂O₃(0001), with 10.0 OH per nm²", "hydroxylated monoclinic HfO₂(-111), with 2.3 terminal OH and 2.3 bridging OH per nm²", "hydroxylated rutile SnO₂(110), with 4.7 terminal OH and 4.7 bridging OH per nm²", "hydroxylated wurtzite ZnO(0001), with 5.6 bridging OH per nm²", "hydroxylated wurtzite ZnO(10-10), with 3.0 terminal OH, 3.0 bridging OH and 3.0 H₂O per nm²", "hydroxylated α-Al₂O₃(0001), with 15.3 bridging OH per nm²", "hydroxylated β-Ga₂O₃(010), with 5.8 terminal OH and 5.8 bridging OH per nm²", "zinc-blende ZnS(110), with one H₂S for each top Zn, a third of them split into SH and H", "α-cristobalite SiO₂(101) with 4.9 single silanols per nm²", "α-quartz SiO₂(10-10) with 7.6 vicinal silanols per nm²", "β-Si₃N₄(0001) with 6.0 NH₂ and 6.0 NH per nm²", "θ-TaN(0001), with a full layer of NH in the places of the next N"], "about": "Plane-wave PAW DFT on slabs in the DFT code, with no zero-point terms. A learned potential proposed the structures, r²SCAN+rVV10 converged them, and any other method is a single point on those. This sort of step missed our check against measurements. Against 4 measured apparent activation energies, of silanes with silica's OH and of water with Al–CH₃, with zero-point terms added, r²SCAN+rVV10 was off by 0.27 eV on average (31% of their mean size), and too low in 2. On the same structures the error was 0.26 eV (30%) in HSE06-D3(BJ), 0.28 eV (33%) in rev-vdW-DF2, 0.48 eV (56%) in RPBE. Of 5 differences over 0.3 eV between those cases, r²SCAN+rVV10 had the right sign in 3, and was off by 0.45 eV (55%) on average. One reference was measured in supercritical CO₂, and one is our slope through two measured rates. No barrier of a metal precursor, or on a nitride, was checked. As a rough test of energies, one molecule's ligand exchanges in r²SCAN+rVV10 released this share of a whole cycle's measured heat, which includes the film's condensation: 72% for Al₂O₃. RPBE has no dispersion term, so can put a state that dispersion binds, as it does a large adsorbed molecule, far too high. The methods' agreement is therefore also counted without it."}, {"for": ["Ge(100)-(2×1), with one H on each dimer atom", "Ge(111), with one H on each top Ge atom", "Si₀.₅Ge₀.₅(100)-(2×1), with one H on each dimer atom"], "about": "Plane-wave PAW DFT on slabs in the DFT code, with no zero-point terms. A learned potential proposed the structures, r²SCAN+rVV10 converged them, and any other method is a single point on those. This sort of step hasn't been checked against measurements. Where 17 of our saddles' energies from the gas were set against experiments, mostly for small molecules on silicon and metals, r²SCAN+rVV10 was off by 0.38 eV on average (70% of their mean size), and too low in 16. On the same structures the error was 0.30 eV (55%) in rev-vdW-DF2, 0.28 eV (51%) in RPBE. RPBE has no dispersion term, so can put a state that dispersion binds, as it does a large adsorbed molecule, far too high. The methods' agreement is therefore also counted without it. A value “on a cluster” is a hybrid's on the slab, corrected to the named method on a cluster that is cut from it, and so isn't independent of that hybrid's."}], "members": [{"member": "4H-SiC(0001), with one OH on each top Si atom", "note": "Its own record lists a doubt. In its adsorbed state a bond of the surface's own has already changed.", "r²SCAN+rVV10": -0.32, "HSE06-D3(BJ)": -0.2, "rev-vdW-DF2": -0.02, "RPBE": 1.4, "ωB97M-V on a cluster": -0.23}, {"member": "AlN(10-10), with one NH₂ on each top Al and one H on each top N", "note": "Its own record lists a doubt. In its adsorbed state a bond of the surface's own has already changed.", "r²SCAN+rVV10": -1.44, "HSE06-D3(BJ)": -1.45, "rev-vdW-DF2": -1.1, "RPBE": 0.1, "ωB97M-V": -1.37}, {"member": "AlN(10-10), with one OH on each top Al and one H on each top N", "note": "Its own record lists a doubt. In its adsorbed state a bond of the surface's own has already changed.", "r²SCAN+rVV10": -1.26, "HSE06-D3(BJ)": -1.24, "rev-vdW-DF2": -0.94, "RPBE": 0.28, "ωB97M-V": -1.18}, {"member": "GaAs(110), with one OH on each top Ga and one H on each top As", "r²SCAN+rVV10": -1.19, "HSE06-D3(BJ)": -1.08, "rev-vdW-DF2": -0.86, "RPBE": 0.4}, {"member": "GaN(0001), with OH on three in four of the top Ga atoms and H₂O on the rest", "note": "Its own record lists a doubt. In its adsorbed state a bond of the surface's own has already changed.", "r²SCAN+rVV10": -1.71, "HSE06-D3(BJ)": -1.71, "rev-vdW-DF2": -1.34, "RPBE": 0.09, "ωB97M-V": -1.56}, {"member": "Ge(100)-(2×1), with one H on each dimer atom", "r²SCAN+rVV10": -0.35, "HSE06-D3(BJ)": -0.41, "rev-vdW-DF2": -0.3, "RPBE": 0.2, "ωB97M-V on a cluster": -0.39}, {"member": "Ge(100)-(2×1), with one OH and one H on each dimer, and every OH on the same side of the row", "r²SCAN+rVV10": -0.92, "HSE06-D3(BJ)": -0.81, "rev-vdW-DF2": -0.7, "RPBE": 0.39, "ωB97M-V on a cluster": -0.93}, {"member": "Ge(100)-(2×1), with one SH and one H on each dimer, and every SH on the same side of the row", "r²SCAN+rVV10": -0.34, "HSE06-D3(BJ)": -0.39, "rev-vdW-DF2": -0.24, "RPBE": 0.3, "ωB97M-V on a cluster": -0.36}, {"member": "Ge(111), with one H on each top Ge atom", "note": "The program warned of one of its states in HSE06-D3(BJ).", "HSE06-D3(BJ)": -0.3, "rev-vdW-DF2": -0.24, "RPBE": 0.08, "ωB97M-V on a cluster": -0.27}, {"member": "Si₀.₅Ge₀.₅(100), with OH on each dimer's Si and H on its Ge, on alternate sides of the row", "r²SCAN+rVV10": -0.62, "HSE06-D3(BJ)": -0.56, "rev-vdW-DF2": -0.36, "RPBE": 0.69, "ωB97M-V on a cluster": -0.64}, {"member": "Si₀.₅Ge₀.₅(100)-(2×1), with one H on each dimer atom", "note": "Its own record lists a doubt.", "r²SCAN+rVV10": -0.35, "HSE06-D3(BJ)": -0.41, "rev-vdW-DF2": -0.3, "RPBE": 0.22, "ωB97M-V on a cluster": -0.39}, {"member": "TiN(111), with a full layer of NH in the places of the next N", "note": "Its own record lists a doubt. Its largest rise ends at a product far above its lowest.", "r²SCAN+rVV10": -1.23, "rev-vdW-DF2": -0.98, "RPBE": -0.53}, {"member": "TiN(111), with a full layer of O in the places of the next N, and H on one O in three", "r²SCAN+rVV10": -0.97, "rev-vdW-DF2": -0.76, "RPBE": -0.23}, {"member": "amorphous Al₂O₃ with 7.2 OH per nm²", "note": "Its own record lists a doubt. In its adsorbed state a bond of the surface's own has already changed. It lies at whichever site of one amorphous patch its own search chose, so a difference from another member can be that of their sites.", "r²SCAN+rVV10": -1.42, "HSE06-D3(BJ)": -1.34, "rev-vdW-DF2": -1.0, "RPBE": 0.16, "ωB97M-V": -1.42}, {"member": "amorphous InGaZnO₄ with 6.9 OH per nm²", "note": "Its own record lists a doubt. In its adsorbed state a bond of the surface's own has already changed. It lies at whichever site of one amorphous patch its own search chose, so a difference from another member can be that of their sites.", "r²SCAN+rVV10": -1.83, "HSE06-D3(BJ)": -1.72, "rev-vdW-DF2": -1.36, "RPBE": -0.05, "ωB97M-V": -1.8}, {"member": "hydroxylated bixbyite In₂O₃(111), with 3.4 bridging OH per nm²", "note": "Its own record lists a doubt. In its adsorbed state a bond of the surface's own has already changed.", "r²SCAN+rVV10": -2.3, "HSE06-D3(BJ)": -2.2, "rev-vdW-DF2": -1.58, "RPBE": -0.27, "ωB97M-V": -2.35}, {"member": "hydroxylated bixbyite Y₂O₃(111), with 3.1 bridging OH per nm²", "note": "Its own record lists a doubt. ", "r²SCAN+rVV10": -3.33, "HSE06-D3(BJ)": -3.34, "rev-vdW-DF2": -2.76, "RPBE": -1.44, "ωB97M-V": -3.32}, {"member": "hydroxylated hexagonal La₂O₃(0001), with 10.0 OH per nm²", "note": "Its own record lists a doubt. In its adsorbed state a bond of the surface's own has already changed. ", "r²SCAN+rVV10": -3.26, "HSE06-D3(BJ)": -3.38, "rev-vdW-DF2": -2.82, "RPBE": -1.55, "ωB97M-V": -3.22}, {"member": "hydroxylated monoclinic HfO₂(-111), with 2.3 terminal OH and 2.3 bridging OH per nm²", "note": "Its own record lists a doubt.", "r²SCAN+rVV10": -2.84, "HSE06-D3(BJ)": -2.61, "rev-vdW-DF2": -2.05, "RPBE": -0.19, "ωB97M-V": -2.86}, {"member": "hydroxylated rutile SnO₂(110), with 4.7 terminal OH and 4.7 bridging OH per nm²", "note": "Its own record lists a doubt. In its adsorbed state a bond of the surface's own has already changed. Its barrier is out of a deeper well, in which a bond has already changed. ", "r²SCAN+rVV10": -0.87, "HSE06-D3(BJ)": -0.76, "rev-vdW-DF2": -0.39, "RPBE": 0.9, "ωB97M-V": -0.91}, {"member": "hydroxylated wurtzite ZnO(0001), with 5.6 bridging OH per nm²", "note": "Its own record lists a doubt. In its adsorbed state a bond of the surface's own has already changed. ", "r²SCAN+rVV10": -2.94, "HSE06-D3(BJ)": -3.02, "rev-vdW-DF2": -2.44, "RPBE": -1.42, "ωB97M-V": -2.96}, {"member": "hydroxylated wurtzite ZnO(10-10), with 3.0 terminal OH, 3.0 bridging OH and 3.0 H₂O per nm²", "note": "Its own record lists a doubt. In its adsorbed state a bond of the surface's own has already changed.", "r²SCAN+rVV10": -1.87, "HSE06-D3(BJ)": -1.8, "rev-vdW-DF2": -1.36, "RPBE": -0.24, "ωB97M-V": -1.95}, {"member": "hydroxylated α-Al₂O₃(0001), with 15.3 bridging OH per nm²", "note": "Its own record lists a doubt. In its adsorbed state a bond of the surface's own has already changed. Its barrier is out of a deeper well, in which a bond has already changed.", "r²SCAN+rVV10": -0.89, "HSE06-D3(BJ)": -0.83, "rev-vdW-DF2": -0.64, "RPBE": 0.63, "ωB97M-V": -0.79}, {"member": "hydroxylated β-Ga₂O₃(010), with 5.8 terminal OH and 5.8 bridging OH per nm²", "note": "Its own record lists a doubt. A deeper minimum, in which a bond had already parted, isn't counted. ", "r²SCAN+rVV10": -1.14, "HSE06-D3(BJ)": -1.02, "rev-vdW-DF2": -0.76, "ωB97M-V": -1.09}, {"member": "zinc-blende ZnS(110), with one H₂S for each top Zn, a third of them split into SH and H", "r²SCAN+rVV10": -0.33, "HSE06-D3(BJ)": -0.34, "rev-vdW-DF2": -0.15, "RPBE": 0.67, "ωB97M-V": -0.33}, {"member": "α-cristobalite SiO₂(101) with 4.9 single silanols per nm²", "r²SCAN+rVV10": -0.36, "HSE06-D3(BJ)": -0.4, "RPBE": 0.21, "ωB97M-V": -0.35}, {"member": "α-quartz SiO₂(10-10) with 7.6 vicinal silanols per nm²", "r²SCAN+rVV10": -0.38, "HSE06-D3(BJ)": -0.36, "rev-vdW-DF2": -0.24, "ωB97M-V": -0.36}, {"member": "β-Si₃N₄(0001) with 6.0 NH₂ and 6.0 NH per nm²", "note": "Its own record lists a doubt. In its adsorbed state a bond of the surface's own has already changed.", "r²SCAN+rVV10": -1.08, "HSE06-D3(BJ)": -1.08, "rev-vdW-DF2": -0.81, "RPBE": 0.32, "ωB97M-V": -1.0}, {"member": "θ-TaN(0001), with a full layer of NH in the places of the next N", "note": "Its own record lists a doubt.", "r²SCAN+rVV10": -1.07, "rev-vdW-DF2": -0.73}]}, {"quantity": "the reaction energy, in eV", "methods_and_checks": [{"for": ["4H-SiC(0001), with one OH on each top Si atom", "Ge(100)-(2×1), with one OH and one H on each dimer, and every OH on the same side of the row", "Ge(100)-(2×1), with one SH and one H on each dimer, and every SH on the same side of the row", "Si₀.₅Ge₀.₅(100), with OH on each dimer's Si and H on its Ge, on alternate sides of the row"], "about": "Plane-wave PAW DFT on slabs in the DFT code, with no zero-point terms. A learned potential proposed the structures, r²SCAN+rVV10 converged them, and any other method is a single point on those. This sort of step missed our check against measurements. Against 4 measured apparent activation energies, of silanes with silica's OH and of water with Al–CH₃, with zero-point terms added, r²SCAN+rVV10 was off by 0.27 eV on average (31% of their mean size), and too low in 2. On the same structures the error was 0.26 eV (30%) in HSE06-D3(BJ), 0.28 eV (33%) in rev-vdW-DF2, 0.48 eV (56%) in RPBE. Of 5 differences over 0.3 eV between those cases, r²SCAN+rVV10 had the right sign in 3, and was off by 0.45 eV (55%) on average. One reference was measured in supercritical CO₂, and one is our slope through two measured rates. No barrier of a metal precursor, or on a nitride, was checked. As a rough test of energies, one molecule's ligand exchanges in r²SCAN+rVV10 released this share of a whole cycle's measured heat, which includes the film's condensation: 72% for Al₂O₃. RPBE has no dispersion term, so can put a state that dispersion binds, as it does a large adsorbed molecule, far too high. The methods' agreement is therefore also counted without it. A value “on a cluster” is a hybrid's on the slab, corrected to the named method on a cluster that is cut from it, and so isn't independent of that hybrid's."}, {"for": ["AlN(10-10), with one NH₂ on each top Al and one H on each top N", "AlN(10-10), with one OH on each top Al and one H on each top N", "GaAs(110), with one OH on each top Ga and one H on each top As", "GaN(0001), with OH on three in four of the top Ga atoms and H₂O on the rest", "TiN(111), with a full layer of NH in the places of the next N", "TiN(111), with a full layer of O in the places of the next N, and H on one O in three", "amorphous Al₂O₃ with 7.2 OH per nm²", "amorphous InGaZnO₄ with 6.9 OH per nm²", "hydroxylated bixbyite In₂O₃(111), with 3.4 bridging OH per nm²", "hydroxylated bixbyite Y₂O₃(111), with 3.1 bridging OH per nm²", "hydroxylated hexagonal La₂O₃(0001), with 10.0 OH per nm²", "hydroxylated monoclinic HfO₂(-111), with 2.3 terminal OH and 2.3 bridging OH per nm²", "hydroxylated rutile SnO₂(110), with 4.7 terminal OH and 4.7 bridging OH per nm²", "hydroxylated wurtzite ZnO(0001), with 5.6 bridging OH per nm²", "hydroxylated wurtzite ZnO(10-10), with 3.0 terminal OH, 3.0 bridging OH and 3.0 H₂O per nm²", "hydroxylated α-Al₂O₃(0001), with 15.3 bridging OH per nm²", "hydroxylated β-Ga₂O₃(010), with 5.8 terminal OH and 5.8 bridging OH per nm²", "zinc-blende ZnS(110), with one H₂S for each top Zn, a third of them split into SH and H", "α-cristobalite SiO₂(101) with 4.9 single silanols per nm²", "α-quartz SiO₂(10-10) with 7.6 vicinal silanols per nm²", "β-Si₃N₄(0001) with 6.0 NH₂ and 6.0 NH per nm²", "θ-TaN(0001), with a full layer of NH in the places of the next N"], "about": "Plane-wave PAW DFT on slabs in the DFT code, with no zero-point terms. A learned potential proposed the structures, r²SCAN+rVV10 converged them, and any other method is a single point on those. This sort of step missed our check against measurements. Against 4 measured apparent activation energies, of silanes with silica's OH and of water with Al–CH₃, with zero-point terms added, r²SCAN+rVV10 was off by 0.27 eV on average (31% of their mean size), and too low in 2. On the same structures the error was 0.26 eV (30%) in HSE06-D3(BJ), 0.28 eV (33%) in rev-vdW-DF2, 0.48 eV (56%) in RPBE. Of 5 differences over 0.3 eV between those cases, r²SCAN+rVV10 had the right sign in 3, and was off by 0.45 eV (55%) on average. One reference was measured in supercritical CO₂, and one is our slope through two measured rates. No barrier of a metal precursor, or on a nitride, was checked. As a rough test of energies, one molecule's ligand exchanges in r²SCAN+rVV10 released this share of a whole cycle's measured heat, which includes the film's condensation: 72% for Al₂O₃. RPBE has no dispersion term, so can put a state that dispersion binds, as it does a large adsorbed molecule, far too high. The methods' agreement is therefore also counted without it."}, {"for": ["Ge(100)-(2×1), with one H on each dimer atom", "Ge(111), with one H on each top Ge atom", "Si₀.₅Ge₀.₅(100)-(2×1), with one H on each dimer atom"], "about": "Plane-wave PAW DFT on slabs in the DFT code, with no zero-point terms. A learned potential proposed the structures, r²SCAN+rVV10 converged them, and any other method is a single point on those. This sort of step hasn't been checked against measurements. Where 17 of our saddles' energies from the gas were set against experiments, mostly for small molecules on silicon and metals, r²SCAN+rVV10 was off by 0.38 eV on average (70% of their mean size), and too low in 16. On the same structures the error was 0.30 eV (55%) in rev-vdW-DF2, 0.28 eV (51%) in RPBE. RPBE has no dispersion term, so can put a state that dispersion binds, as it does a large adsorbed molecule, far too high. The methods' agreement is therefore also counted without it. A value “on a cluster” is a hybrid's on the slab, corrected to the named method on a cluster that is cut from it, and so isn't independent of that hybrid's."}], "members": [{"member": "4H-SiC(0001), with one OH on each top Si atom", "note": "Its own record lists a doubt.", "r²SCAN+rVV10": 0.11, "HSE06-D3(BJ)": -0.05, "rev-vdW-DF2": 0.23, "RPBE": 0.93, "ωB97M-V on a cluster": 0.01}, {"member": "AlN(10-10), with one NH₂ on each top Al and one H on each top N", "note": "Its own record lists a doubt.", "r²SCAN+rVV10": -0.99, "HSE06-D3(BJ)": -1.38, "rev-vdW-DF2": -0.87, "RPBE": -0.16, "ωB97M-V": -1.14}, {"member": "AlN(10-10), with one OH on each top Al and one H on each top N", "note": "Its own record lists a doubt.", "r²SCAN+rVV10": -0.48, "HSE06-D3(BJ)": -0.69, "rev-vdW-DF2": -0.36, "RPBE": 0.19, "ωB97M-V": -0.53}, {"member": "GaAs(110), with one OH on each top Ga and one H on each top As", "r²SCAN+rVV10": -0.75, "HSE06-D3(BJ)": -1.0, "rev-vdW-DF2": -0.69, "RPBE": -0.2}, {"member": "GaN(0001), with OH on three in four of the top Ga atoms and H₂O on the rest", "note": "Its own record lists a doubt.", "r²SCAN+rVV10": -0.72, "HSE06-D3(BJ)": -0.95, "rev-vdW-DF2": -0.58, "RPBE": 0.08, "ωB97M-V": -0.77}, {"member": "Ge(100)-(2×1), with one H on each dimer atom", "r²SCAN+rVV10": 0.86, "HSE06-D3(BJ)": 0.49, "rev-vdW-DF2": 0.82, "RPBE": 1.29, "ωB97M-V on a cluster": 0.63}, {"member": "Ge(100)-(2×1), with one OH and one H on each dimer, and every OH on the same side of the row", "r²SCAN+rVV10": -0.63, "HSE06-D3(BJ)": -0.85, "rev-vdW-DF2": -0.6, "RPBE": -0.03, "ωB97M-V on a cluster": -0.82}, {"member": "Ge(100)-(2×1), with one SH and one H on each dimer, and every SH on the same side of the row", "r²SCAN+rVV10": 0.28, "HSE06-D3(BJ)": 0.09, "rev-vdW-DF2": 0.29, "RPBE": 0.89, "ωB97M-V on a cluster": 0.3}, {"member": "Ge(111), with one H on each top Ge atom", "r²SCAN+rVV10": 0.91, "HSE06-D3(BJ)": 0.57, "rev-vdW-DF2": 0.89, "RPBE": 1.42, "ωB97M-V on a cluster": 0.7}, {"member": "Si₀.₅Ge₀.₅(100), with OH on each dimer's Si and H on its Ge, on alternate sides of the row", "r²SCAN+rVV10": -0.6, "HSE06-D3(BJ)": -0.8, "rev-vdW-DF2": -0.6, "RPBE": -0.05, "ωB97M-V on a cluster": -0.75}, {"member": "Si₀.₅Ge₀.₅(100)-(2×1), with one H on each dimer atom", "note": "Its own record lists a doubt.", "r²SCAN+rVV10": 1.02, "HSE06-D3(BJ)": 0.63, "rev-vdW-DF2": 0.99, "RPBE": 1.48, "ωB97M-V on a cluster": 0.78}, {"member": "TiN(111), with a full layer of NH in the places of the next N", "note": "Its own record lists a doubt. Its largest rise ends at a product far above its lowest.", "r²SCAN+rVV10": -0.74, "rev-vdW-DF2": -0.6, "RPBE": 0.19}, {"member": "TiN(111), with a full layer of O in the places of the next N, and H on one O in three", "r²SCAN+rVV10": -0.19, "rev-vdW-DF2": 0.01, "RPBE": 0.69}, {"member": "amorphous Al₂O₃ with 7.2 OH per nm²", "note": "Its own record lists a doubt. It lies at whichever site of one amorphous patch its own search chose, so a difference from another member can be that of their sites.", "r²SCAN+rVV10": -1.24, "HSE06-D3(BJ)": -1.45, "rev-vdW-DF2": -1.05, "RPBE": -0.37, "ωB97M-V": -1.34}, {"member": "amorphous InGaZnO₄ with 6.9 OH per nm²", "note": "Its own record lists a doubt. In RPBE another of its products lies lower. It lies at whichever site of one amorphous patch its own search chose, so a difference from another member can be that of their sites.", "r²SCAN+rVV10": -1.19, "HSE06-D3(BJ)": -1.14, "rev-vdW-DF2": -0.75, "RPBE": 0.53, "ωB97M-V": -1.2}, {"member": "hydroxylated bixbyite In₂O₃(111), with 3.4 bridging OH per nm²", "note": "Its own record lists a doubt.", "r²SCAN+rVV10": -1.43, "HSE06-D3(BJ)": -1.72, "rev-vdW-DF2": -1.11, "RPBE": -0.53, "ωB97M-V": -1.56}, {"member": "hydroxylated bixbyite Y₂O₃(111), with 3.1 bridging OH per nm²", "note": "Other bonds changed too, so its value isn't this step's."}, {"member": "hydroxylated hexagonal La₂O₃(0001), with 10.0 OH per nm²", "note": "Its own record lists a doubt. ", "r²SCAN+rVV10": -2.43, "HSE06-D3(BJ)": -2.62, "rev-vdW-DF2": -2.13, "RPBE": -1.04, "ωB97M-V": -2.48}, {"member": "hydroxylated monoclinic HfO₂(-111), with 2.3 terminal OH and 2.3 bridging OH per nm²", "note": "Its own record lists a doubt.", "r²SCAN+rVV10": -2.3, "HSE06-D3(BJ)": -2.43, "rev-vdW-DF2": -1.8, "RPBE": -0.74, "ωB97M-V": -2.45}, {"member": "hydroxylated rutile SnO₂(110), with 4.7 terminal OH and 4.7 bridging OH per nm²", "note": "Its own record lists a doubt. Its barrier is out of a deeper well, in which a bond has already changed. ", "r²SCAN+rVV10": -0.43, "HSE06-D3(BJ)": -0.69, "rev-vdW-DF2": -0.26, "RPBE": 0.2, "ωB97M-V": -0.56}, {"member": "hydroxylated wurtzite ZnO(0001), with 5.6 bridging OH per nm²", "note": "Its own record lists a doubt. ", "r²SCAN+rVV10": -1.74, "HSE06-D3(BJ)": -2.03, "rev-vdW-DF2": -1.47, "RPBE": -0.88, "ωB97M-V": -1.87}, {"member": "hydroxylated wurtzite ZnO(10-10), with 3.0 terminal OH, 3.0 bridging OH and 3.0 H₂O per nm²", "note": "Its own record lists a doubt. In RPBE another of its products lies lower.", "r²SCAN+rVV10": -1.09, "HSE06-D3(BJ)": -1.03, "rev-vdW-DF2": -0.56, "RPBE": 0.64, "ωB97M-V": -1.21}, {"member": "hydroxylated α-Al₂O₃(0001), with 15.3 bridging OH per nm²", "note": "Its own record lists a doubt. Its barrier is out of a deeper well, in which a bond has already changed.", "r²SCAN+rVV10": -0.55, "HSE06-D3(BJ)": -0.82, "rev-vdW-DF2": -0.48, "RPBE": 0.14, "ωB97M-V": -0.64}, {"member": "hydroxylated β-Ga₂O₃(010), with 5.8 terminal OH and 5.8 bridging OH per nm²", "note": "Its own record lists a doubt. A deeper minimum, in which a bond had already parted, isn't counted. ", "r²SCAN+rVV10": -0.9, "HSE06-D3(BJ)": -1.05, "rev-vdW-DF2": -0.73, "RPBE": -0.02, "ωB97M-V": -0.97}, {"member": "zinc-blende ZnS(110), with one H₂S for each top Zn, a third of them split into SH and H", "r²SCAN+rVV10": 0.07, "HSE06-D3(BJ)": -0.16, "rev-vdW-DF2": 0.08, "RPBE": 0.51, "ωB97M-V": 0.07}, {"member": "α-cristobalite SiO₂(101) with 4.9 single silanols per nm²", "r²SCAN+rVV10": -0.17, "HSE06-D3(BJ)": -0.37, "rev-vdW-DF2": -0.13, "RPBE": 0.11, "ωB97M-V": -0.21}, {"member": "α-quartz SiO₂(10-10) with 7.6 vicinal silanols per nm²", "r²SCAN+rVV10": 0.19, "HSE06-D3(BJ)": 0.03, "rev-vdW-DF2": 0.27, "RPBE": 0.69, "ωB97M-V": 0.12}, {"member": "β-Si₃N₄(0001) with 6.0 NH₂ and 6.0 NH per nm²", "note": "Its own record lists a doubt.", "r²SCAN+rVV10": -0.61, "HSE06-D3(BJ)": -1.0, "rev-vdW-DF2": -0.58, "RPBE": -0.04, "ωB97M-V": -0.69}, {"member": "θ-TaN(0001), with a full layer of NH in the places of the next N", "note": "Its own record lists a doubt.", "r²SCAN+rVV10": -0.74, "rev-vdW-DF2": -0.39}]}]}